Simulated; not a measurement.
{"formula": "C18H26K2N2O4S4", "space_group": "P-1", "property": "Seebeck coefficient against doping and temperature", "of": {"carriers": "holes"}, "method": {"name": "Boltzmann equation at a constant relaxation time, on HSE06's bands with spin–orbit coupling, as our own script fitted them to its levels and r²SCAN's", "program": "The DFT code and BoltzTraP2 26.3.1", "known_error": "In our only tests with gaps over 1 eV in r²SCAN, on three oxides and TiCoSb, whose gaps reach 2.2 eV, it fell short of all 14 measured coefficients, typically by a third. Our checks add no k-points between the lines that a note describes, so a value can occasionally be off by several times what they show, above all where many bands cross near an edge, as in a supercell."}, "notes": ["Each mass is that of one parabolic band with as many holes and the same conductivity or Seebeck coefficient.", "While one sign of carrier conducts, the coefficient depends on how the relaxation time changes with energy, and not on its length. The second set of values has scattering in proportion to the density of states, which in doped crystals missed measurements by more, nearly always falling short, and sometimes had the wrong sign.", "The highest power factor is sought among the dopings of 10¹⁷ to 10²¹ per cm³ that give the coefficient the carriers' own sign, and leave the Fermi level within 0.5 eV of the gap.", "Doping only moves the Fermi level in the static crystal's bands, which is crude at 10²¹ per cm³. Phonon drag and polarons are left out, and whether the crystal can be so doped or so heated isn't calculated.", "The remaining notes are on the crystal's structure and ground state.", "The gap in r²SCAN+rVV10 is typically 20 to 30% too narrow, by our tests."], "caution": "Some of these results are doubtful; see the notes after them.", "structure": {"cell": {"a": 6.333, "b": 7.98, "c": 12.025, "alpha": 102.23, "beta": 102.98, "gamma": 92.35}, "sites": [["K", "2i", 0.0852, 0.1778, 0.4068], ["C", "2i", 0.0129, 0.1233, 0.8259], ["C", "2i", 0.0903, 0.7952, 0.8654], ["C", "2i", 0.1142, 0.1442, 0.1378], ["C", "2i", 0.124, 0.6182, 0.888], ["C", "2i", 0.1526, 0.9812, 0.1567], ["C", "2i", 0.2163, 0.063, 0.828], ["C", "2i", 0.2553, 0.9005, 0.8483], ["C", "2i", 0.3383, 0.4711, 0.7554], ["C", "2i", 0.4951, 0.4282, 0.0326], ["O", "2i", 0.2807, 0.0052, 0.5639], ["O", "2i", 0.4746, 0.7033, 0.5418], ["N", "2i", 0.3237, 0.5493, 0.8649], ["H", "2i", 0.0164, 0.4699, 0.1646], ["H", "2i", 0.0187, 0.7516, 0.1923], ["H", "2i", 0.1306, 0.6232, 0.9806], ["H", "2i", 0.2442, 0.2269, 0.1266], ["H", "2i", 0.3119, 0.9348, 0.1595], ["H", "2i", 0.343, 0.1418, 0.8104], ["H", "2i", 0.3758, 0.1012, 0.6178], ["H", "2i", 0.3669, 0.9054, 0.5585], ["H", "2i", 0.343, 0.4258, 0.0604], ["H", "2i", 0.4131, 0.853, 0.8474], ["H", "2i", 0.3861, 0.621, 0.5658], ["H", "2i", 0.4519, 0.6622, 0.4564], ["H", "2i", 0.4968, 0.6952, 0.0256], ["S", "2i", 0.1248, 0.4709, 0.6393], ["S", "2i", 0.4293, 0.624, 0.2627]], "relaxed_in": "r²SCAN+rVV10", "starting_structure": "a measured one from the Crystallography Open Database"}, "values": {"net_doping_per_cm3": [1e+18, 1e+19, 1e+20, 1e+21], "seebeck_coefficient_microvolt_per_K": {"300 K": [691, 493, 293, 81], "600 K": [734, 535, 336, 135], "900 K": [755, 557, 358, 155]}, "seebeck_coefficient_with_scattering_by_density_of_states_microvolt_per_K": {"300 K": [697, 498, 298, 84], "600 K": [745, 547, 348, 151], "900 K": [767, 569, 370, 168]}, "seebeck_coefficient_by_axis_microvolt_per_K": {"best conducting": {"300 K": [688, 490, 290, 77], "600 K": [732, 534, 335, 135], "900 K": [754, 556, 357, 155]}, "second": {"300 K": [724, 526, 328, 123], "600 K": [749, 551, 352, 143], "900 K": [763, 564, 365, 159]}, "third": {"300 K": [724, 526, 325, 107], "600 K": [737, 538, 338, 128], "900 K": [754, 556, 356, 151]}}, "conductivity_over_relaxation_time_1e18_per_ohm_m_s": {"300 K": [0.0019, 0.019, 0.18, 1.3], "600 K": [0.0011, 0.011, 0.11, 0.85], "900 K": [0.00078, 0.0078, 0.077, 0.66]}, "conductivity_over_relaxation_time_by_axis_1e18_per_ohm_m_s": {"best conducting": {"300 K": [0.0051, 0.051, 0.5, 3.5], "600 K": [0.0029, 0.029, 0.28, 2.3], "900 K": [0.0021, 0.021, 0.21, 1.8]}, "second": {"300 K": [0.00029, 0.0028, 0.028, 0.26], "600 K": [0.0002, 0.002, 0.02, 0.18], "900 K": [0.00016, 0.0016, 0.015, 0.14]}, "third": {"300 K": [0.00017, 0.0017, 0.017, 0.15], "600 K": [0.00011, 0.0011, 0.011, 0.093], "900 K": [8.1e-05, 0.00081, 0.008, 0.068]}}, "fermi_level_below_the_valence_band_top_eV": {"300 K": [-0.18, -0.12, -0.06, 0.02], "600 K": [-0.39, -0.27, -0.15, -0.01], "900 K": [-0.6, -0.42, -0.24, -0.05]}, "conductivity_mass_in_electron_masses": {"300 K": [15, 15, 16, 21], "600 K": [26, 26, 27, 33], "900 K": [36, 36, 37, 43]}, "seebeck_mass_in_electron_masses": {"300 K": [4.6, 4.6, 4.5, 2.8], "600 K": [3.2, 3.2, 3.1, 2.6], "900 K": [2.5, 2.5, 2.5, 2.1]}, "highest_power_factor_over_relaxation_time_1e10_W_per_m_K2_s": {"300 K": 1.9, "600 K": 1.8, "900 K": 1.7}, "doping_at_that_power_factor_per_cm3": {"300 K": 3e+20, "600 K": 5e+20, "900 K": 6e+20}, "seebeck_coefficient_at_that_power_factor_microvolt_per_K": {"300 K": 200, "600 K": 199, "900 K": 200}, "gap_of_these_bands_eV": 3.85}, "ground_state": {"method": "r²SCAN+rVV10", "program": "dft", "energy_above_hull_meV_per_atom": 121, "magnetic_order": "none"}, "notes_on_the_results": {"notes": ["The holes are so heavy that they may hop rather than move in bands, which the calculation assumes.", "The bands are r²SCAN's, corrected by a fit to HSE06's own levels at 37 k-points. Near the edges the fit misses a point that is left out of it by about 2 meV, on average.", "The bands have a gap of 3.85 eV, against a gap of 3.00 eV in r²SCAN with spin–orbit coupling.", "Within 0.3 eV of their top, the valence bands have maxima at the zone-boundary point k = (0.5, 0.5, −0.5) (one valley) and at the zone-boundary point k = (0.5, 0.5, −0.5) (one valley, 0.10 eV lower). Here k is in the reciprocal axes of the conventional cell. Valleys with a barrier of under 15 meV between them count as one. Where two bands cross, the interpolation can make the crossing look like a valley.", "The sums count the calculated bands' states within 1.2 eV of the band edges, with BoltzTraP2's limit on the Fermi function's argument (fd._FD_XMAX) set to 60. For the second set, our script finds the mean squared velocity at each energy in bins of 0.005 meV, on up to eight randomly shifted k-meshes.", "BoltzTraP2 interpolated the bands from 544 k-points that symmetry leaves distinct, and misses further points near the edges by about 1 meV. The crystal's lattice planes lie up to 11.4 Å apart, so each k-point near a band edge was put on a line of 12 across the zone, at right angles to those planes. As a check, the sums were repeated with lines of half as many, and with a Fourier series that is smoother from one line to the next, each time with other random shifts. That changes the given tables of Seebeck coefficients and conductivities by 1% or less, with a coefficient's size taken as at least 86 μV/K and at most 500.", "The values without an axis are for grains of all orientations side by side. In so low a symmetry the axes are the conductivity's principal ones, which are found anew at each doping and temperature. It can conduct under 5% as well along the third as it does at best, so the coefficient there is of little use."]}, "run_times": {"this_property": ["r²SCAN single point, 2 runs (56 atoms): 9 s (20 k-points) and 18 s (72 k-points) on 16 vCPUs (AMD EPYC).", "r²SCAN single point with band energies, 3 runs (56 atoms, 20 k-points): from 18 s (bands at 64 k-points) to 25 s (bands at 105 k-points) on 16 vCPUs (AMD EPYC), summing to 64 s.", "r²SCAN+SOC single point with band energies, 5 runs (56 atoms, 20 k-points): from 13 s (bands at 7 k-points) to 2.7 min (bands at 81 k-points) on 16 vCPUs, summing to 5.7 min.", "Gaussian-process model of a hybrid's correction to the bands, 3 runs: 1 to 2 s each on 4 vCPUs (Intel Xeon), summing to 4 s.", "HSE06+SOC single point with band energies, 5 runs (56 atoms, 12 k-points, bands at 6 k-points, light settings): 2.2 to 3.2 min each on 32 vCPUs (Intel Xeon), summing to 14 min.", "r²SCAN+SOC single point with band energies, 4 runs (56 atoms, 20 k-points): from 3.5 min (bands at 88 k-points) to 10 min (bands at 87 k-points) on 16 vCPUs (Intel Xeon), summing to 23 min.", "BoltzTraP2, band interpolation and Boltzmann transport, 3 runs (56 atoms, 12 bands): from 11 s (274 irreducible k-points) to 15 s (544 irreducible k-points) on 4 vCPUs (Intel Xeon), summing to 40 s.", "BoltzTraP2, band interpolation and search for valleys (56 atoms, 12 bands, 201 irreducible k-points): 3 s on 4 vCPUs (Intel Xeon).", "Together these used 15 vCPU-hours."]}}